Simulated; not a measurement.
{"formula": "Ag6ZnAl", "space_group": "P4/mmm", "property": "orbital make-up of the electronic states", "method": {"name": "r²SCAN, with Löwdin's projections of the states", "program": "our DFT code", "known_error": "In our tests on 61 crystals, our DFT code and VASP agreed within 0.05 eV on a centre and 1 point on a share nine times in ten, but another choice of orbitals often changes a share by 10 to 60% of itself, and typically moves a centre by 0.1 eV, or by 0.3 for an early metal's d and 0.7 for a metal's p."}, "notes": ["Our DFT code projects the states on free atoms' orbitals, made orthogonal by Löwdin's method, and our own script averages over energy, so counts and shares are approximate.", "A shell's centre is the mean energy of the middle 80% of its filled states, over all its element's atoms, and its marks are the means around their 10% and 90% points. Its count includes its share of the bonds, so a formally empty shell has one too.", "In our tests against measurement (in arXiv:1505.05245 and arXiv:2007.11150), r²SCAN put the d states of Zn and Cd 1.6 to 3.2 eV too high.", "Energies are from the Fermi level, and states are counted down to −12 eV, or −17 for Zn 3d and Al 3p. A shell may have gaps between its marks, so its centre is a mean and needn't be a level. Weight in a distant band can pull a mark far out, and the centre too.", "Densities of states are of both spins, and are converged to about 5%, except beside narrow peaks and in dips. Those at the Fermi level are averaged over about 0.1 eV, so beside a steep edge they take in its tail."], "caution": "Some of these results are doubtful; see the notes after them.", "structure": {"cell": {"a": 4.05, "c": 8.089}, "sites": [["Ag", "1a", 0, 0, 0], ["Ag", "1b", 0, 0, 0.5], ["Ag", "4i", 0, 0.5, 0.2499], ["Zn", "1c", 0.5, 0.5, 0], ["Al", "1d", 0.5, 0.5, 0.5]], "relaxed_in": "r²SCAN", "starting_structure": "a calculated one from the Alexandria database"}, "values": {"filled_shells": {"Ag 4d": {"electrons_per_atom": 9.8, "centre_eV": -5.18, "lower_mark_eV": -6.5, "upper_mark_eV": -3.8}, "Zn 3d": {"electrons_per_atom": 10.0, "centre_eV": -7.7, "lower_mark_eV": -7.8, "upper_mark_eV": -7.0}, "Al 3p": {"electrons_per_atom": 2.7, "centre_eV": -3.51, "lower_mark_eV": -6.8, "upper_mark_eV": -0.4}}, "states_at_the_fermi_level_per_eV_per_atom": 0.28, "mean_states_per_eV_per_atom_in_ranges_from_the_fermi_level": {"−1.5 to 0 eV": 0.28, "−0.3 to 0 eV": 0.28, "0 to 0.3 eV": 0.29, "0 to 1.5 eV": 0.26}, "shares_at_the_fermi_level_percent": {"Al 3p": 27, "Ag 4d": 13, "the rest": 60}, "states_at_the_fermi_level_per_eV_per_atom_of_its_element": {"Ag 4d": 0.047, "Zn 3d": 0.004, "Al 3p": 0.59}}, "ground_state": {"method": "r²SCAN", "program": "our DFT code", "energy_above_hull_meV_per_atom": 40, "magnetic_order": "none"}, "notes_on_the_results": {"notes": ["Within 1.5 eV of the Fermi level the density of states, per eV and atom and averaged over about 0.1 eV, is highest (0.31) at −0.85 eV. Within 1.5 eV of the Fermi level it is lowest (0.17) at the lower end of that range.", "The rest of the states lies in shells that aren't named, such as most elements' outer s, or in no orbital, as between the atoms. At the Fermi level it is so large that the named shells are a poor description. Most metals' empty p shells aren't projected on, so their neighbours' counts and shares take in part of that weight.", "The remaining notes are on the crystal's structure and ground state.", "Another structure of this formula, one from OQMD in space group P-6m2, lies 8 meV per atom below the crystal."]}, "run_times": {"this_property": ["Our DFT code, r²SCAN single point with density of states (8 atoms, 405 k-points, 2,048-point k-mesh for the density of states): 36 s on 4 vCPUs (AMD EPYC)."]}}